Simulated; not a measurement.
{"formula": "FeSbSe", "space_group": "P2_1/c", "property": "Mössbauer parameters", "of": {"nucleus": "121Sb"}, "method": {"name": "r²SCAN", "program": "dft", "known_error": "In our tests its isomer shifts missed 16 measured ones by 0.5 mm/s on average, and its quadrupole couplings missed 83 measured ones of various elements, three of them Sb's, by 10% in the median."}, "notes": ["The parameters are for atoms at rest. The coupling is eQVzz, for a tabulated quadrupole moment Q of −543 mb (Stone, IAEA, INDC(NDS)-0833, 2021).", "The isomer shift is against InSb, from the density at the nucleus by a straight line that is fitted to measured shifts. In our tests that line put InSb itself at +0.47 mm/s, and not at zero. How well it ranks similar crystals hasn't been tested.", "Spin–orbit coupling is left out, which can move the gradients at and beside Sb. In our tests it moved some heavy elements' by next to nothing, and Bi's in Bi₂Se₃ by over half."], "caution": "The crystal's structure or ground state is in some doubt; see the notes after the results.", "structure": {"cell": {"a": 6.205, "b": 6.099, "c": 6.21, "beta": 113.35}, "sites": [["Fe", "4e", 0.2095, 0.0088, 0.2019], ["Sb", "4e", 0.357, 0.6379, 0.1249], ["Se", "4e", 0.1461, 0.1377, 0.8277]], "relaxed_in": "r²SCAN", "starting_structure": "a calculated one from the Materials Project"}, "values": {"sites": {"Sb": {"isomer_shift_mm_per_s": -0.77, "quadrupole_coupling_mm_per_s": -14.97, "Vzz_1e21_V_per_m2": 34.1, "asymmetry": 0.28, "Vzz_axis": "towards a neighbouring Se"}}}, "ground_state": {"method": "r²SCAN", "program": "dft", "energy_above_hull_meV_per_atom": 137, "magnetic_order": "none"}, "notes_on_the_results": {"notes": ["By Löwdin's projections, Sb's valence shell holds 1.72 s and 3.21 p electrons, of which the p orbital along the axis of Vzz holds 0.86 electrons, and the two across it 1.17 each on average. These counts move charge from anions to cations, so they compare only between sites with like neighbours, and to about 0.03 electron. They can explain a change of tens of percent in a gradient, but no smaller one. In a few test crystals an s electron was worth about −19 mm/s of shift, and a p electron +1.", "The remaining notes are on the crystal's structure and ground state.", "Without spin–orbit coupling, a narrow gap in r²SCAN of a compound of Sb, Te, Hg or Tl can be too wide as well as too narrow."]}, "run_times": {"this_property": ["r²SCAN single point with electric field gradients (12 atoms, 180 k-points): 35 s on 4 vCPUs (Intel Xeon).", "r²SCAN single point (12 atoms, 180 k-points): 55 s on 4 vCPUs (Intel Xeon).", "Together these used 6.0 vCPU-minutes."]}}